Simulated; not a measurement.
{"formula": "TiCuAuIn", "space_group": "F-43m", "property": "Bader charges", "method": {"name": "r²SCAN, with Bader's analysis of the density", "program": "our DFT code", "known_error": "In our tests on over 100 crystals, our DFT code's and VASP's mean charges of an element differed by 0.01 e in the median, and by about 0.3 e at most, in perchlorates, where our DFT code's match a calculation with all the electrons."}, "notes": ["A Bader charge is not an oxidation state: in a salt it's usually smaller, and in an alloy it also counts how the atoms share the space.", "Our own script averages the atoms' charges, and gives any maximum of the density on a bond between two like atoms of a non-metal or metalloid to those atoms.", "Electrons between the atoms, as in an electride, count as an atom's unless the density has a maximum there.", "The values leave out spin–orbit coupling."], "caution": "The crystal's structure or ground state is in some doubt; see the notes after the results.", "structure": {"cell": {"a": 6.433}, "sites": [["Ti", "4a", 0, 0, 0], ["Cu", "4c", 0.25, 0.25, 0.25], ["Au", "4d", 0.75, 0.75, 0.75], ["In", "4b", 0.5, 0.5, 0.5]], "relaxed_in": "r²SCAN", "starting_structure": "a calculated one from the Open Quantum Materials Database"}, "values": {"mean_charges_e": {"Ti": 1.41, "Cu": -0.45, "Au": -1.33, "In": 0.37}, "mean_basin_volumes_Å3": {"Ti": 11.0, "Cu": 15.6, "Au": 22.8, "In": 17.1}}, "ground_state": {"method": "r²SCAN", "program": "our DFT code", "energy_above_hull_meV_per_atom": 66, "magnetic_order": "antiferromagnetic", "kind_of_order_is_decided_in_this_method": false}, "notes_on_the_results": {"notes": ["The remaining notes are on the crystal's structure and ground state.", "The magnetic order is undecided, since the lowest states are too close to rank with confidence. Only some starts reach its moments, and DFT often gives such a metal moments that the real one lacks, so this one's may not be real.", "In its magnetic order, a distortion strains the crystal by up to 2.1%, which is averaged out in the structure that is given."]}, "run_times": {"this_property": ["Our DFT code, r²SCAN single point with Bader charges (8 atoms, 1,728 k-points, spin-polarised): 55 s on 16 vCPUs (AMD EPYC)."]}}